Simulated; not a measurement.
{"formula": "Ag2HgRuF8", "space_group": "P2/m", "property": "magnetic ground state among collinear orders", "method": {"name": "r²SCAN", "program": "dft", "known_error": "On insulators without a U in our tests, it told rightly whether a magnet has a net moment or is an antiferromagnet in 124 of 135, missed measured ordered moments by 0.4 μB on average, and gave an order to 9 of 22 that really have none. Its competing phases and elements may have used any of our builds. Put on one zero, their energies agreed within 0.13 meV per atom in nine of ten, but about one magnetic run in fifty ended in another state."}, "notes": ["The moments are spins alone, and a site's is that within a sphere whose radius is about 0.4 of its atom's shortest bond. That holds only a third to three quarters of a 4d or 5d ion's spin.", "A label such as F2 counts that element's sites, in the structure's order.", "The values with spin–orbit coupling rest on a further run, with no atom moved and the spins started along c. All the others leave it out.", "The magnetic orders were compared without spin–orbit coupling, which is strong on Ru, and can change which is lowest."], "caution": "Some of these results are doubtful; see the notes after them.", "values": {"magnetic_order": "antiferromagnetic", "kind_of_order_is_decided_in_this_method": true, "net_moment_μB_per_formula_unit": 0.0, "site_moments_μB": {"Ru": [1.14, -1.14], "F2": [0.1, -0.1], "F3": [0.03, -0.03]}, "with_spin_orbit": {"sizes_of_spin_moments_μB": {"Ru": 1.13}}, "without_it_on_the_same_k_points": {"sizes_of_spin_moments_μB": {"Ru": 1.14}}, "list_of_orders": [{"order": "the ground state's order (spins opposed in all of the Ru–Ru pairs at 4.79 Å, none at 5.28 Å and all at 7.35 Å)", "energy_meV_per_magnetic_atom": -1.0}, {"order": "spins opposed in all of the Ru–Ru pairs at 4.79 Å, none at 5.28 Å and none at 7.35 Å", "energy_meV_per_magnetic_atom": -0.9}, {"order": "spins opposed in none of the Ru–Ru pairs at 4.79 Å, none at 5.28 Å and all at 7.35 Å", "energy_meV_per_magnetic_atom": -0.2}, {"order": "spins opposed in none of the Ru–Ru pairs at 4.79 Å, all at 5.28 Å and all at 7.35 Å", "energy_meV_per_magnetic_atom": -0.1}, {"order": "parallel spins", "energy_meV_per_magnetic_atom": 0}]}, "structure": {"cell": {"a": 4.793, "b": 7.353, "c": 5.285, "beta": 92.59}, "sites": [["Ag", "2i", 0, 0.2575, 0], ["Hg", "1g", 0.5, 0, 0.5], ["Ru", "1h", 0.5, 0.5, 0.5], ["F", "2m", 0.163, 0, 0.2459], ["F", "2n", 0.1716, 0.5, 0.2883], ["F", "4o", 0.362, 0.3035, 0.7101]], "relaxed_in": "r²SCAN", "starting_structure": "a calculated one from the Alexandria database"}, "ground_state": {"method": "r²SCAN", "program": "dft", "energy_above_hull_meV_per_atom": 14}, "notes_on_the_results": {"notes": ["By their coarse meshes of k-points, the list's energies can be several meV off.", "Spins are opposed in all of the Ru–Ru pairs at 4.79 Å and in none at 5.28 Å. The spins form alternating (110) layers, 4.0 Å apart.", "This is the lowest state found from nine collinear starts. The list's distances and energies, per Ru, are from rougher runs with fewer k-points, on the structure relaxed from parallel spins. With the full k-points, and relaxed only where that promised a gain, this state lies 1.0 meV per Ru below parallel spins. Relaxing this order promised next to no gain, so its structure is the one to which the parallel start relaxed. The list leaves out further states, from 0.0 up.", "Without a U, the gap in r²SCAN of a compound with moments on an open d shell can be several times too narrow."]}}